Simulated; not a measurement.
{"formula": "U2N3", "space_group": "P-3m1", "property": "band gap", "method": {"name": "HSE06, without phonons or spin–orbit coupling", "program": "The DFT code, with its own PAW data", "known_error": "We have no test on such magnets, and in our tests on four magnetic dioxides of actinides HSE06 missed the measured gap by 0.3 eV on average."}, "notes": ["HSE06 with spin–orbit coupling isn't set up here for magnets.", "Spin–orbit coupling, which is left out, splits a partly filled f shell, and may change this gap markedly.", "The remaining notes are on the crystal's structure and ground state.", "A real form can lie above another if it is made at high pressure or temperature. DFT can also misrank two forms, as r²SCAN puts rutile above anatase, and hcp Co above bcc.", "A partly filled 5f shell has several states in r²SCAN, and a calculation can end in one that is up to 0.1 eV per atom above the lowest, with another gap and another ranking of the magnetic orders. In our tests, r²SCAN's volumes for metals with moments on uranium ran from 4% too small to 7% too large. In our tests against measurement, r²SCAN bound U₂N₃ too strongly, by 0.12 to 0.15 eV per atom, though it had UN's formation energy right.", "DFT can miss strong correlation in the 5f bands of uranium, so the real states at the Fermi level may be quite different.", "r²SCAN can give a metal moments that are too large, or that the real one lacks, and can choose the wrong order."], "caution": "The crystal's structure or ground state is in some doubt; see the notes after the results.", "values": {"band_gap_eV": 0.79, "gap_type": null, "least_direct_gap_eV": null, "band_gap_with_spin_orbit_eV": null}, "structure": {"cell": {"a": 3.713, "c": 5.747}, "sites": [["U", "2d", "1/3", "2/3", 0.2415], ["N", "1a", 0, 0, 0], ["N", "2d", "1/3", "2/3", 0.6478]], "relaxed_in": "r²SCAN", "starting_structure": "a calculated one from the Materials Project"}, "ground_state": {"method": "r²SCAN", "program": "dft", "energy_above_hull_meV_per_atom": 27, "band_gap_eV": 0.0, "band_gap_with_spin_orbit_eV": 0.0, "magnetic_order": "ferromagnetic"}, "notes_on_the_results": {"notes": ["By itself the majority spin has a gap of 0.79 eV, and the minority spin one of 2.81.", "The band edges were sought over the whole zone, but the least direct gap wasn't.", "HSE06's state is the lowest that the DFT code found in a search among other orbitals, spin states and valences, in the ground state's cell and magnetic order.", "It lies 40 meV per atom below the state that HSE06 reaches without a search, which has no gap.", "Atoms of U whose moments are alike in size in r²SCAN, at about 1.25 μB, have from 1.18 to 1.54 μB in it.", "Its electrons have less symmetry than the structure, which wasn't relaxed in that state.", "A distortion would probably widen the gap.", "The search can miss a lower state, and doesn't try orders of the charges or orbitals that need a larger cell.", "The gap is from a k-mesh of 288 points, and changes by under 1% on one of 768.", "The structure was relaxed as a metal's, since r²SCAN leaves it no gap.", "The remaining notes are on the crystal's structure and ground state.", "The crystal lies 27 meV per atom above another structure of this formula, a measured one (COD 4124681) in space group Ia-3.", "The ground state's moments on uranium are the spins alone, without the orbital moments that spin–orbit coupling brings. The real moments on uranium, and their order, may be quite different, and in many such metals they vanish."]}, "run_times": {"this_property": ["HSE06 single point (5 atoms, 288 k-points, spin-polarised): 33 s on 16 vCPUs (Intel Xeon).", "HSE06 search for a lower state of the electrons (5 atoms, 288 k-points, spin-polarised): 8.3 min on 16 vCPUs (Intel Xeon).", "HSE06 single point with a search for the band edges (5 atoms, 288 k-points, spin-polarised): 28 s on 16 vCPUs (Intel Xeon).", "HSE06 single point with a search for the band edges, on a denser k-mesh (5 atoms, 768 k-points, spin-polarised): 1.7 min on 16 vCPUs (Intel Xeon).", "Together these used 2.9 vCPU-hours."]}}